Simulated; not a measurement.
{"formula": "Cu2ZnSiSe4", "space_group": "Pmn2_1", "property": "point defect", "of": {"defect": "Se vacancy", "site": ["Se", "2a", 0, 0.3493, 0.8726]}, "method": {"name": "r²SCAN supercell at one k-point, searched from several starting structures in PBEsol, corrected for its size, and set against HSE06's band edges, with the energies of the states that are stable or nearly so from a larger supercell of 160 atoms", "program": "VASP 6.6.1, with our DFT code for the band edges and the permittivity, and pydefect 0.10.1 for the correction", "known_error": "Seven anion vacancies' levels were 0.6 eV from measured ones on average; formation energies were 0.5 eV off for Schottky and Frenkel pairs, nearly all in halides, and a like calculation of neutral oxygen vacancies was 0.8 eV off; those tests had no larger supercell."}, "notes": ["Only the nearest neighbours are listed, so longer bonds may be left out. An element's sites are numbered in the order in which the structure lists them.", "The remaining notes are on the crystal's structure and ground state.", "r²SCAN puts Cu's and Ag's filled d levels too high, so such a compound's gap is typically 0.6 to 1.1 eV too narrow, and can close."], "caution": "Some of these results are doubtful; see the notes after them.", "values": {"host_band_gap_eV": 1.68, "stable_charges": [0], "further_charges_may_be_stable": true, "transition_levels": [], "formation_energy_with_fermi_level_at_valence_band_top_eV": {"0": 2.04}, "formation_energy_with_fermi_level_in_mid_gap_eV": 2.04, "growth_for_these_energies": {"favours_the_defect": "most", "chemical_potentials_from_elements_at_0_K_eV": {"Se": -0.62}, "in_equilibrium_with": ["solid Cu₄Si from our own calculations", "solid ZnSe from the Materials Project", "solid SiSe₂ (structure by analogy)"]}}, "structure": {"cell": {"a": 7.738, "b": 6.772, "c": 6.452}, "sites": [["Cu", "4b", 0.2478, 0.1732, 0], ["Zn", "2a", 0, 0.3484, 0.4898], ["Si", "2a", 0, 0.6687, 0.9899], ["Se", "2a", 0, 0.3493, 0.8726], ["Se", "2a", 0, 0.6813, 0.3471], ["Se", "4b", 0.2399, 0.8369, 0.8703]], "relaxed_in": "r²SCAN", "starting_structure": "a calculated one from the Materials Project"}, "ground_state": {"method": "r²SCAN", "program": "our DFT code", "energy_above_hull_meV_per_atom": 4, "magnetic_order": "none"}, "notes_on_the_results": {"notes": ["Charges from +2 to 0 were calculated, in a supercell of 64 atoms whose images lie 12.1 Å apart. There, at one mean-value k-point, away from Γ, VASP relaxed 33 defect structures with PBEsol, and then, with r²SCAN, the best at each charge that the defect held. A relaxation stops, often at its first step in the second functional, once it is predicted to gain under 4 meV more in the first or 8 meV in the second, and that gain is counted. One that runs out of steps may have up to 50 meV left. The size correction (after Kumagai and Oba) uses a static permittivity of 9.5 to 10.4 by axis. Each of three sites of Se had its own search through the charges. The numbers here are for the site Se1, on which the defect costs least in r²SCAN, to within 0.1 eV, in mid-gap.", "Aligned by the mean electrostatic potential, HSE06's valence-band top lies 0.59 eV below r²SCAN's, and its conduction-band bottom 0.16 eV above r²SCAN's, whose gap is 0.92 eV with the supercell's settings. Unless it is said below, a deep level stays put while those edges move, so its depth changes by that edge's shift.", "With r²SCAN, VASP also relaxed the states that are stable or nearly so in a larger supercell, of 160 atoms whose images lie 15.5 Å apart, and corrected them likewise. That changed their energies by +0.03 eV at 0. The results include those changes, while the structures and any other state's energy are the first cell's. Counting from the valence-band top, the first cell alone gave no level in the gap.", "The defect seems to be neutral at every Fermi level, with no level in the gap.", "At a charge of 0, one Cu atom nearby moves 1.0 Å towards the site, and then has 1 Si at 2.45 Å, 1 Cu at 2.52 Å and 2 Se at 2.58 Å, while one other Cu atom moves 1.0 Å towards the site.", "These energies put the crystal 4 meV per atom above its competing phases of other formulas, which is within the functional's error, so it is taken as level with them, which narrows the chemical potentials' range or fixes them.", "No run was made at a negative charge, since the search stops where PBEsol shows no level of the defect's own for more electrons, so such a state isn't ruled out.", "The levels on the other sites are only for information, and are from r²SCAN's energies in the first supercell, counted from HSE06's valence-band top. On Se3 it costs 0.26 eV more in mid-gap, and has (0/−2) at 1.22 eV. On Se2 it costs 0.08 eV more in mid-gap, and has (0/−1) at 1.02 eV; (−1/−2) at 1.50 eV. Another site is within 0.1 eV of the cheapest somewhere in the gap, and its acceptor and deepest levels may differ from the reported site's by over 0.25 eV, so the real crystal may have both sites' levels.", "A separate search, for the crystal's doping limits, found this defect lower in the first supercell, with a formation energy at the valence-band top of 4.62 eV at a charge of −2, though perhaps on another site. So a stable charge or a level may be missing or wrong here.", "Another form of this crystal is 4 meV per atom lower, so this one may be unstable to a distortion that this supercell can't hold."]}, "run_times": {"this_property": ["Our DFT code, r²SCAN single point (16 atoms, 36 k-points): 20 s on 4 vCPUs (AMD EPYC).", "Our DFT code, HSE06 single point with band energies (16 atoms, 54 k-points, bands at 3 k-points): 4.3 min on 16 vCPUs (AMD EPYC).", "Our DFT code, r²SCAN single point with band energies (16 atoms, 54 k-points, bands at 4 k-points): 31 s on 4 vCPUs (Intel Xeon).", "Our DFT code, r²SCAN DFPT Γ-point phonons, permittivity and Born charges with their ground state (16 atoms, 72 k-points, further k-points of its own for the field's response): 24 min on 4 vCPUs (Intel Xeon Platinum 8259CL).", "pydefect, finite-size charge corrections, 27 runs: 2 to 3 s each on 4 vCPUs, summing to 56 s.", "Its runs, timed or not, include those on the perfect crystal, and any on an element, but not those behind its hull of competing phases."]}}